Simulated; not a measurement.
{"formula": "NaMo2O2(PO4)(P2O7)", "space_group": "P2_1/c", "property": "refractive index and optical absorption", "method": {"name": "r²SCAN+U by independent particles, moved to HSE06's gap, without excitons, local fields, phonons or spin–orbit coupling", "program": "dft", "known_error": "We have no test on magnets, and in our tests on 54 other crystals with direct gaps over 1.2 eV, it missed the refractive index measured below the gap by 3% on average."}, "notes": ["In a magnet one shift for all transitions is crude, and those within an ion's own shell, which colour many such crystals, are missing.", "The onsets share the error of HSE06's gap. In our one test on a magnet of a 4d or 5d metal HSE06's gap was about 2 eV wider than the measured one, and in 44 magnetic insulators of 3d metals it missed by 0.7 eV on average.", "The remaining notes are on the crystal's structure and ground state.", "The gap in r²SCAN+U may be too narrow, but a U on Mo or W can also open a gap in a crystal that is really a metal.", "r²SCAN+U can choose the wrong magnetic order, or give one to a crystal that really has none.", "A U can give moments to a compound with one d electron that really has none, as it does the metal SrVO₃, and VO₂, whose ions really pair."], "caution": "Some of these results are doubtful; see the notes after them.", "structure": {"cell": {"a": 6.389, "b": 22.419, "c": 8.621, "beta": 126.12}, "sites": [["Na", "4e", 0.0281, 0.1332, 0.207], ["Mo", "4e", 0.252, 0.7082, 0.0375], ["Mo", "4e", 0.4447, 0.0641, 0.7195], ["P", "4e", 0.0208, 0.099, 0.8008], ["P", "4e", 0.3605, 0.2035, 0.5878], ["P", "4e", 0.4677, 0.5823, 0.3455], ["O", "4e", 0.0553, 0.6602, 0.7897], ["O", "4e", 0.0644, 0.2068, 0.4573], ["O", "4e", 0.1319, 0.0581, 0.7256], ["O", "4e", 0.1891, 0.5667, 0.7014], ["O", "4e", 0.1805, 0.7236, 0.4418], ["O", "4e", 0.2439, 0.1113, 0.0238], ["O", "4e", 0.2745, 0.0633, 0.48], ["O", "4e", 0.3107, 0.6243, 0.1789], ["O", "4e", 0.3684, 0.5772, 0.4669], ["O", "4e", 0.4269, 0.1884, 0.4456], ["O", "4e", 0.4532, 0.1539, 0.7379], ["O", "4e", 0.4921, 0.0228, 0.2181], ["O", "4e", 0.4914, 0.238, 0.1889]], "relaxed_in": "r²SCAN+U (U = 2.7 eV on Mo)", "starting_structure": "a measured one from the Crystallography Open Database"}, "values": {"refractive_index_at_long_wavelengths": 1.81, "electronic_permittivity": 3.27, "refractive_index_at_589_nm": 1.85, "refractive_index_at_589_nm_by_polarisation": {"at 7° from a": 1.8, "nearly perpendicular to the ab plane": 1.87, "along b": 1.89}, "birefringence_at_long_wavelengths": 0.085, "birefringence_at_589_nm": 0.094, "abbe_number": 24, "onset_of_direct_absorption_at_1_per_μm_eV": 3.24, "onset_above_band_gap_eV": 0.33, "onset_of_direct_absorption_at_10_per_μm_eV": 4.88, "direct_absorption_at_589_nm_per_μm": 0, "efficiency_of_an_ideal_solar_cell_0.5_μm_thick_by_direct_absorption_percent": 1.7}, "ground_state": {"method": "r²SCAN+U", "program": "dft", "energy_above_hull_meV_per_atom": 0, "magnetic_order": "ferrimagnetic"}, "notes_on_the_results": {"notes": ["Every transition is moved up by 0.54 eV, which makes the least direct gap 3.09 eV, as in HSE06. The band gap in HSE06 is 2.90 eV, and without phonons nothing is absorbed between the two.", "The transition across r²SCAN+U's least direct gap, at Γ, is forbidden or nearly so: its Kane energy 2|p|²/m is under 0.01 eV. The first transition at that point whose mean Kane energy is 1 eV or more lies 1.87 eV higher.", "The polarisations' onsets lie close together: their spread, from where one reaches 1 per μm to where all do, is 0.03 eV.", "Up to 10 eV, the mean ε₂, smoothed by 0.1 eV, has 6 peaks, of which the lowest in energy and the most prominent are 0.24 at 3.4 eV, 2.9 at 5.6 eV, 2.6 at 6.1 eV and 2.2 at 6.7 eV.", "Sunlight (AM1.5G) offers 2.4 mA/cm² above the band gap of 2.90 eV, of which a film 500 nm thick on a mirror, with no reflection at its front, absorbs 0.7 by direct transitions. With only the radiative loss of a perfect absorber with that gap, a film's efficiency would be 1.7%.", "HSE06 can hold up moments and open a false gap in a compound of a 4d or 5d metal that is really a metal, as many ruthenates and molybdates are.", "The remaining notes are on the crystal's structure and ground state.", "Its opposed Mo moments are equal, as in an antiferromagnet, and it counts as ferrimagnetic only because no symmetry relates their sites."]}, "run_times": {"this_property": ["HSE06 single point with band energies (76 atoms, 6 k-points, bands at 6 k-points, spin-polarised): 2.1 min on 32 vCPUs (Intel Xeon).", "r²SCAN+U single point with independent-particle optics (76 atoms, 40 k-points, 20-point k-mesh for the optics, 517 bands, k·p interpolation between the k-points, spin-polarised): 5.5 min on 16 vCPUs (Intel Xeon).", "r²SCAN+U single point with independent-particle optics (76 atoms, 40 k-points, 1 k-point for the optics, 155 empty bands, spin-polarised): 7.3 min on 16 vCPUs (Intel Xeon).", "Together these used 4.6 vCPU-hours."]}}